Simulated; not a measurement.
{"formula": "NaTl2VCl6", "space_group": "C2/m", "property": "electric field gradients and quadrupole couplings", "method": {"name": "r²SCAN+U+rVV10 (U = 1 eV on V)", "program": "dft", "known_error": "In our tests on 74 crystals, none a known magnet or with a U, 83 quadrupole couplings lay typically 10% from the measured ones, but small ones can be far off, and in four salts with nearly degenerate d orbitals Fe's Mössbauer splittings were mostly 1.6 to 3 times too large."}, "notes": ["The gradients are for atoms at rest. Vzz is the tensor's principal value of largest size. A coupling is the size of eQVzz/h, for the isotope's tabulated quadrupole moment Q (Stone, IAEA, INDC(NDS)-0833, 2021). A site's number counts its element's sites in the structure's order.", "Spin–orbit coupling is left out, which can move the gradients at and beside Tl. In our tests it moved some heavy elements' by next to nothing, and Bi's in Bi₂Se₃ by over half.", "We haven't compared a gradient at Tl with measurement, so the known error doesn't cover it.", "The gradients are those of the magnetic state, whose order, uneven filling of the orbitals or slight distortion can give a site a gradient or an asymmetry that the structure's symmetry forbids. Where it makes a site's atoms differ, the largest is given. An NQR line leaves out the hyperfine field of that order, which would split it.", "The remaining notes are on the crystal's structure and ground state.", "In our tests on five chlorides and bromides, the gap in r²SCAN with a U was up to 1.5 eV too narrow.", "r²SCAN+U+rVV10 can choose the wrong magnetic order, or give one to a crystal that really has none.", "With a U, an order of the d orbitals can distort a crystal far more than it really does."], "caution": "The crystal's structure or ground state is in some doubt; see the notes after the results.", "structure": {"cell": {"a": 11.993, "b": 6.884, "c": 6.526, "beta": 90.65}, "sites": [["Na", "2a", 0, 0, 0], ["Tl", "4i", 0.3326, 0, 0.6712], ["V", "2c", 0, 0, 0.5], ["Cl", "4i", 0.1633, 0, 0.2893], ["Cl", "8j", 0.0813, 0.2453, 0.7127]], "relaxed_in": "r²SCAN+U+rVV10 (U = 1 eV on V)", "starting_structure": "a calculated one, made by putting other elements into a structure from the Materials Project or the Crystallography Open Database and relaxing it with the learned potential PET-OMat"}, "values": {"sites": {"Na": {"Vzz_1e21_V_per_m2": -0.49, "asymmetry": 0.01, "isotope": "23Na", "quadrupole_coupling_size_MHz": 1.24, "highest_NQR_line_MHz": 0.622}, "Tl": {"Vzz_1e21_V_per_m2": 0.69, "asymmetry": 0.56}, "V": {"Vzz_1e21_V_per_m2": 7.15, "asymmetry": 0.71, "isotope": "51V", "quadrupole_coupling_size_MHz": 8.99, "highest_NQR_line_MHz": 1.82}, "Cl1": {"Vzz_1e21_V_per_m2": 6.57, "asymmetry": 0.47, "Vzz_axis": "towards a neighbouring V", "isotope": "35Cl", "quadrupole_coupling_size_MHz": 13.0, "highest_NQR_line_MHz": 6.72}, "Cl2": {"Vzz_1e21_V_per_m2": 6.68, "asymmetry": 0.13, "Vzz_axis": "towards a neighbouring V", "isotope": "35Cl", "quadrupole_coupling_size_MHz": 13.2, "highest_NQR_line_MHz": 6.62}}}, "ground_state": {"method": "r²SCAN+U+rVV10", "program": "dft", "energy_above_hull_meV_per_atom": 19, "magnetic_order": "antiferromagnetic"}, "notes_on_the_results": {"notes": ["By Löwdin's projections, Cl1's p orbital along the axis of Vzz holds 1.77 electrons, and the two across it 1.87 each on average; Cl2's p orbital along the axis of Vzz holds 1.76 electrons, and the two across it 1.87 each on average. These counts move charge from anions to cations, so they compare only between sites with like neighbours, and to about 0.03 electron. In our tests an imbalance of under 0.2 electron followed the gradient poorly.", "The remaining notes are on the crystal's structure and ground state.", "The crystal's relaxation began in space group P-3m1 with 10 atoms in the primitive cell, and didn't keep that symmetry.", "The crystal lies 19 meV per atom above another structure of this formula, one from Alexandria in space group R-3.", "The electrons with a U may settle in several states, and this is the lowest that a search found in this cell."]}, "run_times": {"this_property": ["r²SCAN+U+rVV10 single point with electric field gradients (20 atoms, 96 k-points, spin-polarised): 2.7 min on 16 vCPUs (Intel Xeon).", "r²SCAN+U+rVV10 single point (20 atoms, 96 k-points, spin-polarised): 56 s on 16 vCPUs (AMD EPYC).", "Together these used 58 vCPU-minutes."]}}